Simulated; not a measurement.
{"formula": "C", "space_group": "Fd-3m", "property": "relaxed structure and ground state", "method": {"name": "AM05", "program": "VASP 6.6.1", "in_general": "The crystal is relaxed with density functional theory in VASP, a plane-wave PAW code, using AM05, a GGA functional, with spin. DFT starts from a learned potential's guess (PET-MAD or PET-OMat) where that lies near the starting structure, and from the starting structure too where the guess goes far. A few collinear magnetic orders are tried wherever a moment survives, and the relaxation keeps the starting symmetry unless such an order lowers it. All this is at 0 K, for perfectly ordered crystals, without zero-point energy, spin–orbit coupling, a Hubbard U or long-range dispersion forces. VASP gives the energies, forces and stresses, and our own optimiser moves the atoms and the cell, with the stress corrected for the finite cutoff."}, "structure": {"origin_choice": 2, "cell": {"a": 3.551}, "sites": [["C", "8a", 0.125, 0.125, 0.125]], "relaxed_in": "AM05", "starting_structure": "a measured one from the Crystallography Open Database", "before_relaxation": {"space_group": "Fd-3m", "origin_choice": 2, "cell": {"a": 3.567}, "sites": [["C", "8a", 0.125, 0.125, 0.125]]}}, "values": {"volume_Å3_per_atom": 5.6, "density_g_per_cm3": 3.56, "band_gap_eV": 4.04, "least_direct_gap_eV": 5.56, "magnetic_order": "none"}, "measured": ["Measured at 293 K: a = 3.567 Å (Houben et al., Journal of Applied Crystallography, 2023; COD 2300702). The relaxed volume is 1.3% smaller."], "notes_on_the_results": {"notes": ["Relaxed C: space group Fd-3m, 2 atoms in the primitive cell, 5.60 Å³ per atom, 3.56 g/cm³", "Neighbours: C has 4 C at 1.54 Å.", "Elemental C couldn't be calculated in AM05, so there is no formation energy.", "Magnetism: no moments survive from a start with parallel spins.", "Band gap (AM05): 4.04 eV, indirect, from Γ to a point near k = (0.73, 0, 0). The least direct gap is 5.56 eV, at Γ. Here k is in the reciprocal axes of the conventional cell."]}, "run_times": {"this_calculation": ["VASP, AM05 single point, 2 runs (2 atoms): 5 s (12×12×12 k-mesh) and 6 s (7×7×7 k-mesh, spin-polarised, light settings) on 16 vCPUs.", "The learned potential PET-OMat, finite-difference Hessian to precondition DFT's relaxation (2 atoms): 9 s on 4 vCPUs (AMD EPYC).", "VASP, AM05 relaxation (2 atoms, 7×7×7 k-mesh, 2 steps): 9 s on 16 vCPUs (AMD EPYC).", "VASP, AM05 single point with band energies (2 atoms, 9×9×9 k-mesh, bands at 154 k-points): 8 s on 16 vCPUs (AMD EPYC).", "Together these used 8.1 vCPU-minutes."]}}